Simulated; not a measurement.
{"formula": "Ca2PdO3", "space_group": "Immm", "property": "Bader charges", "method": {"name": "r²SCAN, with Bader's analysis of the density", "program": "our DFT code", "known_error": "In our tests on over 100 crystals, our DFT code's and VASP's mean charges of an element differed by 0.01 e in the median, and by about 0.3 e at most, in perchlorates, where our DFT code's match a calculation with all the electrons."}, "notes": ["Sites are numbered by element in the order of the structure's list, and are given only where an element's atoms differ by 0.05 e or more.", "A Bader charge is not an oxidation state: in a salt it's usually smaller, and in an alloy it also counts how the atoms share the space.", "Our own script averages the atoms' charges, and gives any maximum of the density on a bond between two like atoms of a non-metal or metalloid to those atoms."], "caution": "The crystal's structure or ground state is in some doubt; see the notes after the results.", "values": {"mean_charges_e": {"Ca": 1.56, "Pd": 0.75, "O": -1.29}, "charges_of_unlike_sites_e": {"O1": -1.23, "O2": -1.32}, "mean_basin_volumes_Å3": {"Ca": 11.7, "Pd": 15.3, "O": 13.3}}, "structure": {"cell": {"a": 3.282, "b": 3.92, "c": 12.24}, "sites": [["Ca", "4i", 0, 0, 0.3507], ["Pd", "2a", 0, 0, 0], ["O", "2d", 0.5, 0, 0.5], ["O", "4i", 0, 0, 0.1656]], "relaxed_in": "r²SCAN", "starting_structure": "a calculated one from the Alexandria database"}, "ground_state": {"method": "r²SCAN", "program": "our DFT code", "energy_above_hull_meV_per_atom": 59, "magnetic_order": "none"}, "notes_on_the_results": {"notes": ["The remaining notes are on the crystal's structure and ground state.", "In our tests on compounds of Rh, Ir, Pd, Pt or Au with oxygen or a halogen, so narrow a gap in r²SCAN was typically 45 to 65% narrower than HSE06's, which may itself be too wide."]}, "run_times": {"this_property": ["Our DFT code, r²SCAN single point with Bader charges (6 atoms, 480 k-points): 8 s on 4 vCPUs (AMD EPYC)."]}}